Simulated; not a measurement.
{"formula": "Mg2Ag3Ga3", "space_group": "Pmmm", "property": "optical response and colour of a metal", "method": {"name": "r²SCAN", "program": "dft", "known_error": "In our tests on 21 metals, its reflectance near 633 nm missed the measured one by 4 percentage points in the median, but by 19 to 28 in copper, TiN and AuAl₂, and in an earlier test by 38 in VN."}, "notes": ["The spectrum is that of independent particles, without local fields or spin–orbit coupling. The free electrons' damping isn't calculated, but taken as 0.1 eV. The transitions between bands are smeared by 0.1 eV, and their lifetimes, which would smooth peaks and dips, are left out.", "A reflectance is a flat surface's at normal incidence, and the colour is that of its mirror reflection in daylight. They and ε are means over polarisations. The film is free-standing and has that mean ε, and the sunlight is AM1.5G. The sphere is far smaller than the wavelength, and a value for a range is a mean over photon energy. The dip is the lowest clear local minimum from 390 to 750 nm, and its place is only rough.", "r²SCAN puts the filled d bands of Ag too high, so any transitions from them begin too low, in a true metal by some tenths of an eV.", "The lowest plasmon is taken as the first energy at which ε₁ rises through zero with an ε₂ under 2, or under 5 if that zero is sharp. The strongest peak of energy loss can lie far higher. Over 8 eV ε₁ often grazes zero, so the plasmon can be many eV wide, and another zero could have counted. Its energy hasn't been tested against measurement."], "values": {"unscreened_plasma_energy_of_free_electrons_eV": 7.88, "least_unscreened_plasma_energy_over_polarisations_eV": 7.5, "polarisation_of_plasmon_and_onset": "none, as they are those of the mean ε", "lowest_plasmon_eV": 11.62, "interband_onset_eV": null, "reflectance_percent": {"450 nm": 76, "550 nm": 74, "633 nm": 72, "650 nm": 73}, "permittivity_at_633_nm": {"ε1": -19, "ε2": 18}, "dip_in_reflectance": {"wavelength_nm": 610, "reflectance_percent": 71}, "interband_ε2": {"0.5 eV": 131, "0.75 eV": 69, "1 eV": 42, "1.25 eV": 24, "1.5 eV": 18, "2 eV": 17, "3 eV": 9.3, "5 eV": 2.5}, "plasmonic_quality_−ε1/ε2_at_633_nm": 1.0, "colour_CIELAB": {"L*": 89, "a*": -1, "b*": -2, "C*": 2}, "sunlight_absorbed_by_an_opaque_piece_percent": 18, "daylight_through_a_10_nm_film_percent": 19, "width_of_hyperbolic_range_eV": 0.0, "absorption_of_a_small_sphere_in_water_um2_per_um3": {"400 to 700 nm": 10, "700 to 1350 nm": 2.0}, "mean_interband_ε2_from_800_to_2500_nm": 50}, "structure": {"cell": {"a": 4.065, "b": 4.182, "c": 8.175}, "sites": [["Mg", "2q", 0, 0, 0.2497], ["Ag", "1b", 0.5, 0, 0], ["Ag", "1d", 0.5, 0, 0.5], ["Ag", "1e", 0, 0.5, 0], ["Ga", "1g", 0, 0.5, 0.5], ["Ga", "2t", 0.5, 0.5, 0.2523]], "relaxed_in": "r²SCAN", "starting_structure": "a calculated one from the Alexandria database"}, "ground_state": {"method": "r²SCAN", "program": "dft", "energy_above_hull_meV_per_atom": 41, "magnetic_order": "none"}, "notes_on_the_results": {"notes": ["The free electrons' plasma energy is 7.88 eV (8.3 along a, 7.8 along b and 7.5 along c). With the transitions between bands, the lowest plasmon lies at 11.62 eV, where the mean ε₁ rises through zero and ε₂, with the free electrons' part, is 0.99.", "The mean ε₂ of the transitions between bands is already over 1 at 0.3 eV, the lowest energy that is looked at, so no onset is given. A clear window, in which it stays under 1 just above the plasmon, is looked for only where the plasmon lies under 5 eV.", "At 633 nm, by axis, ε is −26 + 21i along a, −4.4 + 14i along b and −26 + 18i along c. Depending on the polarisation, it reflects 80% along a, 55% along b and 81% along c, a contrast of 26 points.", "The absorption of a small sphere of it in water has no strong, clear peak between 0.5 and 5 eV, but rises to 218 μm² per μm³ by 5 eV. The sphere's plasmon needs ε₁ near −3.5 and a small ε₂."]}, "run_times": {"this_property": ["r²SCAN single point with independent-particle optics (8 atoms, 448 k-points, 224-point k-mesh for the optics, 103 bands, k·p interpolation between the k-points): 66 s on 4 vCPUs (AMD EPYC)."]}}